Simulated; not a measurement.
{"material": "amorphous Hf₅₂Sc₂₄Si₁₇Al₇ oxynitride with 50% N", "nominal_atomic_percent": {"Al": 2.83, "Hf": 21.0, "N": 29.81, "O": 29.81, "Sc": 9.69, "Si": 6.87}, "how_its_cells_were_made": "The learned potential PET-MAD-S 1.6 cooled 6 melts of about 102 atoms (starting temperature 4300 to 4500 K) at 94 to 300 K/ps, with its pressure corrected to DFT's, to 45% of their starting temperature, and then to 300 K in a few ps. VASP, in r²SCAN+rVV10 without spin, then relaxed each glass's atoms and volume at 0 K. Springs kept the hot anions from pairing. So fast a quench leaves more disorder than a real glass has, and the composition may really crystallise or unmix.", "cell": "Number 6 of 6. One cell's values scatter about the glass's.", "atoms_in_the_cell": {"Al": 2, "Hf": 21, "N": 30, "O": 29, "Sc": 10, "Si": 7}, "structure": {"method": "A learned potential's quench, last relaxed in r²SCAN+rVV10 by our DFT code.", "cubic_cell_side_angstrom": 10.704, "positions_angstrom": {"Al": [[7.26, 8.89, 6.56], [0.61, 7.09, 1.07]], "Hf": [[5.66, 8.1, 10.69], [4.71, 3.9, 7.41], [10.24, 3.93, 0.71], [1.12, 0.56, 6.93], [10.12, 8.16, 4.95], [7.37, 2.96, 2.11], [10.28, 10.0, 1.75], [6.49, 1.14, 7.2], [5.45, 5.73, 2.36], [5.06, 0.09, 1.34], [9.31, 6.14, 7.49], [4.98, 2.85, 10.54], [2.25, 2.9, 5.21], [2.33, 7.25, 3.71], [7.56, 0.39, 10.07], [9.28, 2.93, 7.38], [2.37, 4.06, 2.21], [1.15, 8.26, 8.61], [8.67, 0.34, 4.48], [1.96, 1.8, 10.68], [10.11, 4.93, 4.12]], "N": [[9.74, 8.02, 0.87], [2.56, 0.85, 5.45], [9.37, 3.26, 2.67], [0.94, 3.47, 3.89], [5.39, 4.48, 9.32], [9.17, 9.23, 3.41], [4.2, 10.56, 3.22], [5.19, 7.16, 9.01], [1.53, 8.47, 2.22], [8.48, 7.54, 6.22], [10.04, 10.07, 6.13], [3.11, 3.7, 0.35], [9.99, 9.08, 8.92], [9.16, 4.71, 5.93], [0.64, 5.37, 1.62], [0.88, 2.5, 1.5], [6.95, 1.54, 3.63], [2.27, 9.82, 7.85], [10.69, 0.69, 3.4], [6.48, 1.54, 0.73], [7.69, 10.16, 7.82], [2.76, 4.48, 8.28], [3.78, 1.1, 0.12], [1.81, 7.63, 10.41], [6.89, 4.26, 3.9], [5.64, 2.62, 5.91], [8.21, 2.0, 5.89], [0.53, 6.59, 7.7], [0.83, 6.37, 4.76], [0.78, 2.93, 6.83]], "O": [[1.42, 10.39, 0.54], [5.65, 8.18, 6.44], [3.86, 9.15, 0.62], [4.97, 2.02, 8.48], [6.38, 7.07, 3.62], [3.91, 8.17, 4.45], [0.5, 3.35, 9.59], [3.35, 4.39, 5.81], [6.28, 9.13, 1.94], [2.18, 1.71, 8.6], [7.66, 1.93, 8.68], [5.63, 10.17, 9.92], [9.14, 0.37, 0.62], [10.06, 0.97, 8.12], [7.02, 9.94, 5.13], [1.53, 8.93, 4.95], [4.42, 6.62, 0.89], [8.97, 6.53, 3.66], [8.57, 4.45, 8.48], [8.57, 6.78, 9.36], [5.72, 5.63, 6.71], [3.4, 7.19, 7.01], [3.48, 2.76, 3.44], [6.91, 6.57, 0.96], [7.63, 8.95, 10.37], [3.45, 5.64, 3.05], [4.85, 10.59, 6.98], [8.26, 4.04, 0.45], [5.73, 4.02, 1.42]], "Sc": [[3.52, 9.24, 6.25], [8.07, 7.75, 2.29], [7.33, 5.93, 5.08], [5.61, 9.01, 3.86], [2.0, 5.76, 6.62], [7.25, 5.24, 9.92], [4.72, 1.47, 4.3], [3.68, 5.61, 9.93], [3.97, 0.23, 8.84], [2.09, 10.45, 3.75]], "Si": [[2.27, 8.94, 0.72], [0.06, 2.32, 2.96], [1.57, 3.29, 8.31], [5.03, 6.99, 7.36], [7.01, 2.82, 4.86], [9.37, 10.19, 7.73], [9.02, 8.2, 10.04]]}}, "density": {"method": "The volume that VASP's r²SCAN+rVV10 gave after the learned potential's quench.", "known_error": "It was 4% from the measured density (root mean square) in 45 oxide glasses and dense films.", "g_per_cm3": 7.22}, "thermal_conductivity": {"method": "Calculated by the harmonic theory of Allen and Feldman, in r²SCAN+rVV10 without spin, by our plane-wave PAW DFT code. That relaxed the cell's atoms again at its volume, to 0.003 eV/Å, and found its force constants by perturbation theory, at 500 eV and Γ. They were interpolated to 4×4×4 wavevectors, with the long-ranged forces of the Born charges. A mode's diffusivity sums its couplings to the others by the heat flux, and we gave that sum's delta function a Gaussian's standard deviation of 1.3 meV, which is four spacings of the lower half of the modes. The modes have Bose–Einstein statistics, and the structure is frozen at every temperature. Anharmonicity, the long free paths of sound waves, any electrons' heat and a film's interfaces are left out.", "known_error": "It usually reads low, and it failed its check on films. For about 55 bulk oxide glasses at room temperature, it gave a median 0.8 of the measured value, and 0.65 to 1.1 for eight in ten. About a quarter of those were measured as diffusivities, which we multiplied by our own heat capacities. For 19 oxide and nitride films the median was 0.8 too, but that range was 0.5 to 1.6, and it predicted the changes between one laboratory's films no better than assuming none. In–Zn and In–Ga–Zn oxides read 0.45 to 0.75, and no oxide of Hf or Zr could be checked. Other temperatures are nearly unchecked, and the cold values can be much lower still, as Si₃N₄'s was at 100 K.", "at_300_k_w_per_m_k": 0.769, "along_x_y_and_z_at_300_k_w_per_m_k": [0.759, 0.809, 0.738], "by_temperature_w_per_m_k": {"100 K": 0.362, "150 K": 0.51, "200 K": 0.624, "250 K": 0.708, "300 K": 0.769, "400 K": 0.847, "500 K": 0.892, "600 K": 0.919}}, "dielectric_response": {"method": "Perturbation theory in r²SCAN+rVV10 by our DFT code, on a shifted 2×2×2 mesh, with the ions' part from the harmonic modes at Γ. One soft mode can dominate that part in a cell.", "known_error": "These weren't themselves checked against measurements. In 356 oxide cells both constants were a median 2% above those of a method in VASP, whose static constant erred by about 25% against measured oxides. That one was 1.6 to 1.8 times too high for five of nine films with much La or Zr, and only 0.4 to 0.6 of the four highest measured constants, those of Nb₂O₅, SrTa₂O₆, LaLuO₃ and a bismuth borate.", "electronic_dielectric_constant": 5.31, "static_dielectric_constant": 19.8, "mean_born_charges_e": {"Al": 2.79, "Hf": 4.63, "N": -3.01, "O": -2.55, "Sc": 3.86, "Si": 3.28}}, "notes_on_the_results": {"remarks": ["1 of the 6 melts showed Bragg peaks at first, and ended amorphous only when cooled again, faster."]}, "run_times": ["r²SCAN+rVV10 relaxation, perturbation theory with a field and Allen–Feldman sums in our DFT code (99 atoms): 979 s on 16 vCPUs (AMD EPYC)."]}